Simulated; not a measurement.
{"material": "amorphous Si₅₅Al₄₅ oxynitride with 40% N", "family": "silicate glasses and oxynitrides", "design": {"base": "Si", "second": "Al", "second_percent": 45, "third": null, "third_percent": 0, "fourth": null, "fourth_percent": 0, "nitrogen": 40}, "nominal_atomic_percent": {"Al": 18.15, "N": 23.87, "O": 35.8, "Si": 22.18}, "method": "The learned potential PET-MAD-S 1.6 cooled 6 melts of about 101 atoms (starting temperature 3800 to 4100 K) at 84 to 89 K/ps, with its pressure corrected to DFT's, to 45% of their starting temperature, and then to 300 K in a few ps. r²SCAN+rVV10 then relaxed each glass's atoms and volume at 0 K. Springs kept the hot anions from pairing. So fast a quench leaves more disorder than a real glass has, and the composition may really crystallise or unmix. VASP then calculated the cells in r²SCAN+rVV10 at one k-point, without spin. A cell counts as relaxed if no force is over 0.15 eV/Å. A learned potential proposes how the ions follow a strain or a field, and directions in which it slides are pinned. That can leave one cell's modulus a fifth too high. The moduli are Voigt's averages, an upper bound. Neighbours are counted within 1.32 times the cation's usual distance to its three nearest anions, and their means are over the cations. The mean bond length averages each kind of bond's median. The formation energy is from the elements' crystals and molecules, whose runs had their own cutoff and k-meshes, with no correction. The electrons' responses are plain r²SCAN's. The spectrum is of independent electrons on a finer mesh, with the empty bands raised by HSE06's shift. Tauc's line is fitted where α is 30,000 to 200,000 per cm, and no gap is given where it ends well below the cells' lowest transitions. The index is at 633 nm, from ε∞ in a finite field, with that spectrum's dispersion.", "check_against_measurements": {"summary": "Against measurements on dense films and bulk glasses of oxides and oxynitrides, this method's mean error, and its root-mean-square error in a change, were: density 1% low and 5% (45 cases); Young's modulus 18% low and 21% (29 cases); index 1% high and 3% (34 cases); dielectric constant κ 3% low and 37% (76 cases); Tauc gap 13% low and 23% (31 cases, and 1 with no value). Over amorphous materials of all sorts, they were 1% high and 2% for 50 bond lengths, and 1% high and 13% for 53 coordination numbers. No formation energy or thermal conductivity was compared.", "properties": {"density": {"bar": "met", "least_change_taken_as_resolved": "12%"}, "Young's modulus": {"bar": "missed, with an error in a change of 21% (23% among films), against a bar of 11% and 64% for predicting no change", "least_change_taken_as_resolved": "26%"}, "refractive index": {"bar": "missed, with an error in a change of 4.1% among films, against a bar of 3.5% and 19% for predicting no change", "least_change_taken_as_resolved": "7%"}, "dielectric constant κ": {"bar": "missed, with an error in a change of 37% (45% among films), against a bar of 15% and 90% for predicting no change", "least_change_taken_as_resolved": "57%"}, "Tauc gap": {"bar": "missed, with an error in a change of 23%, against a bar of 9% and 39% for predicting no change", "least_change_taken_as_resolved": "26%"}, "mean bond length": {"bar": "missed, with an error in a change of 2.7% among films, against a bar of 2% and 22% for predicting no change", "least_change_taken_as_resolved": "4%"}, "mean coordination number": {"bar": "missed, with an error in a change of 13% (15% among films), against a bar of 10% and 69% for predicting no change", "least_change_taken_as_resolved": "17%"}}}, "density_g_per_cm3": {"mean": 2.942, "standard_error": 0.055, "cells": 6}, "youngs_modulus_gpa": {"mean": 163.96, "standard_error": 7.628, "cells": 6}, "refractive_index": {"mean": 1.787, "standard_error": 0.017, "cells": 4}, "static_dielectric_constant": {"mean": 7.955, "standard_error": 0.412, "cells": 4}, "tauc_gap_ev": {"mean": 5.266, "standard_error": 0.115, "cells": 4}, "mean_coordination": {"mean": 4.197, "standard_error": 0.022, "cells": 6}, "mean_bond_length_angstrom": {"mean": 1.764, "standard_error": 0.003, "cells": 6}, "formation_energy_ev_per_atom": {"mean": -2.238, "standard_error": 0.011, "cells": 6}, "reuss_lower_bound_on_youngs_modulus_gpa": 153.728, "neighbours": {"Al": {"N": {"number": 1.836, "median_distance_angstrom": 1.893}, "O": {"number": 2.564, "median_distance_angstrom": 1.829}}, "N": {"Al": {"number": 1.403, "median_distance_angstrom": 1.893}, "Si": {"number": 1.91, "median_distance_angstrom": 1.717}}, "O": {"Al": {"number": 1.3, "median_distance_angstrom": 1.829}, "Si": {"number": 1.221, "median_distance_angstrom": 1.646}}, "Si": {"N": {"number": 2.052, "median_distance_angstrom": 1.717}, "O": {"number": 1.978, "median_distance_angstrom": 1.646}}}, "spectrum": {"note": "Near and below the gap it includes the defect states that so fast a quench leaves.", "photon_energy_ev": [4.3, 4.8, 5.3, 5.8, 6.3, 6.8, 7.3, 7.8, 8.3], "epsilon_2": [0.001, 0.025, 0.064, 0.131, 0.275, 0.508, 0.852, 1.313, 1.913]}, "notes_on_the_results": {"remarks": ["HSE06's highest filled and lowest empty levels at Γ, which may be a defect's, lie 3.72, 4.08, 4.65, 4.49 eV apart in the cells. It puts the six levels on each side of the gap 0.94 eV further apart, on average, than r²SCAN does.", "Tauc's line is fitted to the cells' mean r²SCAN spectrum of independent electrons, raised by that much, where α is 30,000 to 200,000 cm⁻¹. α first reaches 10,000 cm⁻¹ at 5.55 eV and 100,000 cm⁻¹ at 7.00 eV.", "The cells' own indices are 1.767, 1.753, 1.830, 1.797, and those cells' mean density is 2.953 g/cm³."]}, "run_times": ["melt and quench on the learned potential PET-MAD-S 1.6 (with VASP's single points, to correct its pressure), 6 runs (99 to 104 atoms): 6,398 to 10,932 s each on 4 vCPUs (AMD EPYC).", "r²SCAN+rVV10 relaxation in VASP, 6 runs (99 to 104 atoms): 194 to 538 s each on 16 vCPUs (AMD EPYC, Intel Xeon).", "r²SCAN response to a field in VASP, 4 runs (99 to 104 atoms): 424 to 790 s each on 16 vCPUs (Intel Xeon).", "r²SCAN+rVV10 force constants in VASP, 4 runs (99 to 104 atoms): 339 to 2,121 s each on 16 vCPUs (AMD EPYC, Intel Xeon).", "r²SCAN+rVV10 elastic constants in VASP, 6 runs (99 to 104 atoms): 579 to 1,187 s each on 16 vCPUs (AMD EPYC, Intel Xeon).", "HSE06 levels in VASP, 4 runs (99 to 104 atoms): 89 to 169 s each on 16 vCPUs (AMD EPYC, Intel Xeon).", "r²SCAN optical spectrum in VASP, 4 runs (99 to 104 atoms): 203 to 734 s each on 16 vCPUs (AMD EPYC, Intel Xeon)."]}